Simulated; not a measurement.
{"series": "Adatoms at a B step (with a triangular microfacet) of Mg(0001)", "what_changes": "the adatom", "about": "These values are gathered from the members' own records, and the series may have further members that aren't given here. A pair of members is compared in the methods that have both. The methods disagree on it if two put it in opposite orders, each by more than any stated margin, and it's otherwise too close to tell if one is within that margin. Signs are counted likewise. A percentage is null where the mean size is within the margin. Agreement between methods doesn't show that they're right.", "quantities": [{"quantity": "barrier for hopping along the step's foot, in eV", "methods_and_checks": ["Plane-wave PAW in the DFT code. Sites and paths were searched on a learned potential that was corrected to each member's first method, and were converged in every semilocal one, while any hybrid's values are single points. The steps lie only four to six rows apart, and wider terraces weren't tried. That, the slab's thinness and its k-mesh can each move a small value by a large part of itself. A barrier for hopping is the highest saddle on the lowest route that was found from the adatom's lowest site to a copy of it, less that site's energy. Against 5 measured barriers along steps, r²SCAN+rVV10's median error is 35% (0.27 eV), and against 10 measured Ehrlich–Schwoebel barriers it is 0.15 eV (120% of their mean size), with 0.68 eV the worst. PBEsol's are 39% and 136%, and RPBE's 30% and 98%. Always guessing the median measured value would err by 18% and 0.05 eV (44%), so both miss our marks. It was noticed afterwards that one measured descent probably counts from a trap at the step's brink. Counted so, r²SCAN+rVV10's median error falls to 0.10 eV (85%), which still misses. Real steps have kinks, at which descent can be easier."], "members": [{"member": "Mg", "r²SCAN+rVV10": 0.148, "PBEsol": 0.145, "RPBE": 0.147}, {"member": "Al", "note": "Its own record lists a doubt, and the adatom is only metastable on the surface.", "r²SCAN+rVV10": 0.257, "PBEsol": 0.245, "RPBE": 0.239}, {"member": "Ti", "note": "Its own record lists a doubt, and the adatom is only metastable on the surface.", "r²SCAN+rVV10": 0.158, "PBEsol": 0.102, "RPBE": 0.153}, {"member": "Cr", "note": "Its own record lists a doubt, and the adatom is only metastable on the surface.", "r²SCAN+rVV10": 0.181, "PBEsol": 0.189, "RPBE": 0.19}, {"member": "Mn", "note": "Its own record lists a doubt.", "r²SCAN+rVV10": 0.171, "PBEsol": 0.188, "RPBE": 0.177}, {"member": "Fe", "note": "Its own record lists a doubt, and the adatom is only metastable on the surface.", "r²SCAN+rVV10": 0.357, "PBEsol": 0.323, "RPBE": 0.327}, {"member": "Co", "note": "Its own record lists a doubt, and the adatom is only metastable on the surface.", "r²SCAN+rVV10": 0.258, "PBEsol": 0.291, "RPBE": 0.242}, {"member": "Ni", "note": "Its own record lists a doubt, and the adatom is only metastable on the surface.", "r²SCAN+rVV10": 0.271, "PBEsol": 0.316, "RPBE": 0.265}, {"member": "Cu", "note": "Its own record lists a doubt, and the adatom is only metastable on the surface.", "r²SCAN+rVV10": 0.255, "PBEsol": 0.26, "RPBE": 0.224}, {"member": "Zn", "note": "Its own record lists a doubt, and the adatom is only metastable on the surface.", "r²SCAN+rVV10": 0.216, "PBEsol": 0.206, "RPBE": 0.166}, {"member": "Zr", "note": "Its own record lists a doubt, and the adatom is only metastable on the surface.", "r²SCAN+rVV10": 0.072, "PBEsol": 0.026, "RPBE": 0.067}, {"member": "Nb", "note": "Its own record lists a doubt, and the adatom is only metastable on the surface.", "r²SCAN+rVV10": 0.085, "PBEsol": 0.061, "RPBE": 0.119}, {"member": "Mo", "note": "Its own record lists a doubt, and the adatom is only metastable on the surface.", "r²SCAN+rVV10": 0.165, "PBEsol": 0.158, "RPBE": 0.184}, {"member": "Pd", "note": "Its own record lists a doubt, and the adatom is only metastable on the surface.", "r²SCAN+rVV10": 0.306, "PBEsol": 0.336, "RPBE": 0.296}, {"member": "Ag", "note": "Its own record lists a doubt, and the adatom is only metastable on the surface.", "r²SCAN+rVV10": 0.257, "PBEsol": 0.264, "RPBE": 0.228}, {"member": "In", "r²SCAN+rVV10": 0.2, "PBEsol": 0.197, "RPBE": 0.155}, {"member": "Sn", "r²SCAN+rVV10": 0.353, "PBEsol": 0.329, "RPBE": 0.303}, {"member": "Sb", "r²SCAN+rVV10": 0.525, "PBEsol": 0.465, "RPBE": 0.437}, {"member": "Hf", "note": "Its own record lists a doubt, and the adatom is only metastable on the surface.", "r²SCAN+rVV10": 0.108, "PBEsol": 0.033, "RPBE": 0.066}, {"member": "W", "note": "Its own record lists a doubt, and the adatom is only metastable on the surface.", "r²SCAN+rVV10": 0.153, "PBEsol": 0.1, "RPBE": 0.153}, {"member": "Pt", "note": "Its own record lists a doubt, and the adatom is only metastable on the surface.", "r²SCAN+rVV10": 0.47, "PBEsol": 0.512, "RPBE": 0.423}, {"member": "Au", "note": "Its own record lists a doubt, and the adatom is only metastable on the surface.", "r²SCAN+rVV10": 0.335, "PBEsol": 0.337, "RPBE": 0.287}, {"member": "Bi", "r²SCAN+rVV10": 0.463, "PBEsol": 0.416, "RPBE": 0.393}], "agreement": {"margin": 0.02, "all methods": {"on_each_member's_sign": {"agree": 23, "disagree": 0}, "on_each_pair's_order": {"agree": 205, "disagree": 5, "too_close_to_tell": 43}}, "PBEsol against r²SCAN+rVV10": {"on_each_member's_sign": {"agree": 23, "disagree": 0}, "on_each_pair's_order": {"agree": 213, "disagree": 2, "too_close_to_tell": 38}, "mean_difference": -0.0115, "mean_absolute_difference_as_percent_of_the_mean_size": 11.2, "mean_absolute_difference_in_changes_between_members_as_percent_of_their_mean_size": 28.3}, "RPBE against r²SCAN+rVV10": {"on_each_member's_sign": {"agree": 23, "disagree": 0}, "on_each_pair's_order": {"agree": 210, "disagree": 4, "too_close_to_tell": 39}, "mean_difference": -0.0227, "mean_absolute_difference_as_percent_of_the_mean_size": 11.4, "mean_absolute_difference_in_changes_between_members_as_percent_of_their_mean_size": 24.4}}}, {"quantity": "Ehrlich–Schwoebel barrier, by a hop, in eV", "methods_and_checks": ["Plane-wave PAW in the DFT code. Sites and paths were searched on a learned potential that was corrected to each member's first method, and were converged in every semilocal one, while any hybrid's values are single points. The steps lie only four to six rows apart, and wider terraces weren't tried. That, the slab's thinness and its k-mesh can each move a small value by a large part of itself. An Ehrlich–Schwoebel barrier is the descent's saddle less that of the terrace's hop. Against 5 measured barriers along steps, r²SCAN+rVV10's median error is 35% (0.27 eV), and against 10 measured Ehrlich–Schwoebel barriers it is 0.15 eV (120% of their mean size), with 0.68 eV the worst. PBEsol's are 39% and 136%, and RPBE's 30% and 98%. Always guessing the median measured value would err by 18% and 0.05 eV (44%), so both miss our marks. It was noticed afterwards that one measured descent probably counts from a trap at the step's brink. Counted so, r²SCAN+rVV10's median error falls to 0.10 eV (85%), which still misses. Real steps have kinks, at which descent can be easier."], "members": [{"member": "Mg", "r²SCAN+rVV10": 0.119, "PBEsol": 0.12, "RPBE": 0.046}, {"member": "Al", "note": "Its own record lists a doubt, and the adatom is only metastable on the surface.", "r²SCAN+rVV10": 0.371, "PBEsol": 0.38, "RPBE": 0.295}, {"member": "Cr", "note": "Its own record lists a doubt, and the adatom is only metastable on the surface.", "r²SCAN+rVV10": 0.282, "PBEsol": 0.303, "RPBE": 0.188}, {"member": "Mn", "note": "Its own record lists a doubt.", "r²SCAN+rVV10": 0.238, "PBEsol": 0.274, "RPBE": 0.144}, {"member": "Fe", "note": "Its own record lists a doubt, and the adatom is only metastable on the surface.", "r²SCAN+rVV10": 0.385, "PBEsol": 0.455, "RPBE": 0.283}, {"member": "Co", "note": "Its own record lists a doubt, and the adatom is only metastable on the surface.", "r²SCAN+rVV10": 0.394, "PBEsol": 0.534, "RPBE": 0.287}, {"member": "Ni", "note": "Its own record lists a doubt, and the adatom is only metastable on the surface.", "r²SCAN+rVV10": 0.427, "PBEsol": 0.475, "RPBE": 0.494}, {"member": "Cu", "note": "Its own record lists a doubt, and the adatom is only metastable on the surface.", "r²SCAN+rVV10": 0.269, "PBEsol": 0.267, "RPBE": 0.107}, {"member": "Zn", "note": "Its own record lists a doubt, and the adatom is only metastable on the surface.", "r²SCAN+rVV10": 0.059, "PBEsol": 0.077, "RPBE": -0.019}, {"member": "Zr", "note": "Its own record lists a doubt, and the adatom is only metastable on the surface.", "r²SCAN+rVV10": 0.751}, {"member": "Nb", "note": "Its own record lists a doubt, and the adatom is only metastable on the surface.", "r²SCAN+rVV10": 0.649, "PBEsol": 0.708, "RPBE": 0.561}, {"member": "Mo", "note": "Its own record lists a doubt, and the adatom is only metastable on the surface.", "r²SCAN+rVV10": 0.359, "RPBE": 0.277}, {"member": "Pd", "note": "Its own record lists a doubt, and the adatom is only metastable on the surface.", "r²SCAN+rVV10": 0.631, "PBEsol": 0.556, "RPBE": 0.514}, {"member": "Ag", "note": "Its own record lists a doubt, and the adatom is only metastable on the surface.", "r²SCAN+rVV10": 0.177, "PBEsol": 0.187, "RPBE": 0.011}, {"member": "Sn", "r²SCAN+rVV10": 0.567, "PBEsol": 0.565, "RPBE": 0.447}, {"member": "Sb", "r²SCAN+rVV10": 0.566, "PBEsol": 0.556, "RPBE": 0.463}, {"member": "W", "note": "Its own record lists a doubt, and the adatom is only metastable on the surface.", "r²SCAN+rVV10": 0.472, "PBEsol": 0.599}, {"member": "Pt", "note": "Its own record lists a doubt, and the adatom is only metastable on the surface.", "r²SCAN+rVV10": 0.526, "PBEsol": 0.462, "RPBE": 0.443}, {"member": "Au", "note": "Its own record lists a doubt, and the adatom is only metastable on the surface.", "r²SCAN+rVV10": 0.218, "PBEsol": 0.254, "RPBE": 0.039}, {"member": "Bi", "r²SCAN+rVV10": 0.521, "PBEsol": 0.546, "RPBE": 0.438}], "agreement": {"margin": 0.02, "all methods": {"on_each_member's_sign": {"agree": 17, "disagree": 0, "too_close_to_tell": 2}, "on_each_pair's_order": {"agree": 133, "disagree": 13, "too_close_to_tell": 24}}, "PBEsol against r²SCAN+rVV10": {"on_each_member's_sign": {"agree": 18, "disagree": 0}, "on_each_pair's_order": {"agree": 128, "disagree": 7, "too_close_to_tell": 18}, "mean_difference": 0.0248, "mean_absolute_difference_as_percent_of_the_mean_size": 11.0, "mean_absolute_difference_in_changes_between_members_as_percent_of_their_mean_size": 28.4}, "RPBE against r²SCAN+rVV10": {"on_each_member's_sign": {"agree": 16, "disagree": 0, "too_close_to_tell": 2}, "on_each_pair's_order": {"agree": 131, "disagree": 6, "too_close_to_tell": 16}, "mean_difference": -0.0967, "mean_absolute_difference_as_percent_of_the_mean_size": 27.7, "mean_absolute_difference_in_changes_between_members_as_percent_of_their_mean_size": 24.5}}}, {"quantity": "Ehrlich–Schwoebel barrier, by exchange, in eV", "methods_and_checks": ["Plane-wave PAW in the DFT code. Sites and paths were searched on a learned potential that was corrected to each member's first method, and were converged in every semilocal one, while any hybrid's values are single points. The steps lie only four to six rows apart, and wider terraces weren't tried. That, the slab's thinness and its k-mesh can each move a small value by a large part of itself. An Ehrlich–Schwoebel barrier is the descent's saddle less that of the terrace's hop. Against 5 measured barriers along steps, r²SCAN+rVV10's median error is 35% (0.27 eV), and against 10 measured Ehrlich–Schwoebel barriers it is 0.15 eV (120% of their mean size), with 0.68 eV the worst. PBEsol's are 39% and 136%, and RPBE's 30% and 98%. Always guessing the median measured value would err by 18% and 0.05 eV (44%), so both miss our marks. It was noticed afterwards that one measured descent probably counts from a trap at the step's brink. Counted so, r²SCAN+rVV10's median error falls to 0.10 eV (85%), which still misses. Real steps have kinks, at which descent can be easier."], "members": [{"member": "Mg", "r²SCAN+rVV10": -0.007, "PBEsol": -0.005, "RPBE": -0.004}, {"member": "Al", "note": "Its own record lists a doubt, and the adatom is only metastable on the surface.", "r²SCAN+rVV10": -0.013, "PBEsol": -0.01, "RPBE": -0.006}, {"member": "Cr", "note": "Its own record lists a doubt, and the adatom is only metastable on the surface.", "r²SCAN+rVV10": -0.066, "PBEsol": -0.116, "RPBE": -0.088}, {"member": "Mn", "note": "Its own record lists a doubt.", "r²SCAN+rVV10": -0.006, "PBEsol": 0.0, "RPBE": 0.002}, {"member": "Fe", "note": "Its own record lists a doubt, and the adatom is only metastable on the surface.", "r²SCAN+rVV10": -0.03, "PBEsol": -0.052, "RPBE": -0.03}, {"member": "Co", "note": "Its own record lists a doubt, and the adatom is only metastable on the surface.", "r²SCAN+rVV10": 0.009, "RPBE": -0.125}, {"member": "Ni", "note": "Its own record lists a doubt, and the adatom is only metastable on the surface.", "r²SCAN+rVV10": -0.072, "RPBE": -0.14}, {"member": "Cu", "note": "Its own record lists a doubt, and the adatom is only metastable on the surface.", "r²SCAN+rVV10": -0.131, "PBEsol": -0.115, "RPBE": -0.12}, {"member": "Zn", "note": "Its own record lists a doubt, and the adatom is only metastable on the surface.", "r²SCAN+rVV10": 0.003, "PBEsol": 0.003, "RPBE": -0.038}, {"member": "Zr", "note": "Its own record lists a doubt, and the adatom is only metastable on the surface.", "r²SCAN+rVV10": -0.09}, {"member": "Nb", "note": "Its own record lists a doubt, and the adatom is only metastable on the surface.", "r²SCAN+rVV10": -0.159, "PBEsol": -0.068, "RPBE": -0.18}, {"member": "Mo", "note": "Its own record lists a doubt, and the adatom is only metastable on the surface.", "r²SCAN+rVV10": -0.105, "RPBE": -0.143}, {"member": "Pd", "note": "Its own record lists a doubt, and the adatom is only metastable on the surface.", "r²SCAN+rVV10": -0.231, "RPBE": -0.178}, {"member": "Ag", "note": "Its own record lists a doubt, and the adatom is only metastable on the surface.", "r²SCAN+rVV10": -0.116, "PBEsol": -0.11, "RPBE": -0.095}, {"member": "Sn", "r²SCAN+rVV10": -0.28, "PBEsol": -0.088, "RPBE": -0.226}, {"member": "Sb", "r²SCAN+rVV10": -0.288, "PBEsol": -0.297, "RPBE": -0.147}, {"member": "W", "note": "Its own record lists a doubt, and the adatom is only metastable on the surface.", "r²SCAN+rVV10": -0.065, "PBEsol": -0.037, "RPBE": -0.059}, {"member": "Au", "note": "Its own record lists a doubt, and the adatom is only metastable on the surface.", "r²SCAN+rVV10": -0.135, "PBEsol": -0.122, "RPBE": -0.122}, {"member": "Bi", "r²SCAN+rVV10": -0.166, "PBEsol": -0.213, "RPBE": -0.069}], "agreement": {"margin": 0.02, "all methods": {"on_each_member's_sign": {"agree": 13, "disagree": 0, "too_close_to_tell": 5}, "on_each_pair's_order": {"agree": 90, "disagree": 27, "too_close_to_tell": 36}}, "RPBE against r²SCAN+rVV10": {"on_each_member's_sign": {"agree": 13, "disagree": 0, "too_close_to_tell": 5}, "on_each_pair's_order": {"agree": 104, "disagree": 16, "too_close_to_tell": 33}, "mean_difference": 0.005, "mean_absolute_difference_as_percent_of_the_mean_size": 39.2, "mean_absolute_difference_in_changes_between_members_as_percent_of_their_mean_size": 61.0}, "PBEsol against r²SCAN+rVV10": {"on_each_member's_sign": {"agree": 10, "disagree": 0, "too_close_to_tell": 4}, "on_each_pair's_order": {"agree": 63, "disagree": 9, "too_close_to_tell": 19}, "mean_difference": 0.0164, "mean_absolute_difference_as_percent_of_the_mean_size": 33.1, "mean_absolute_difference_in_changes_between_members_as_percent_of_their_mean_size": 53.6}}}, {"quantity": "energy at the step's foot, from the terrace, in eV", "methods_and_checks": ["Plane-wave PAW in the DFT code. Sites and paths were searched on a learned potential that was corrected to each member's first method, and were converged in every semilocal one, while any hybrid's values are single points. The steps lie only four to six rows apart, and wider terraces weren't tried. That, the slab's thinness and its k-mesh can each move a small value by a large part of itself. It is negative where the step's foot binds the adatom more strongly than the terrace does. It wasn't checked against measurements."], "members": [{"member": "Mg", "r²SCAN+rVV10": -0.725, "PBEsol": -0.685, "RPBE": -0.622}, {"member": "Al", "note": "Its own record lists a doubt, and the adatom is only metastable on the surface.", "r²SCAN+rVV10": -1.02, "PBEsol": -0.962, "RPBE": -0.871}, {"member": "Cr", "note": "Its own record lists a doubt, and the adatom is only metastable on the surface.", "r²SCAN+rVV10": -0.742, "PBEsol": -0.781, "RPBE": -0.667}, {"member": "Mn", "note": "Its own record lists a doubt.", "r²SCAN+rVV10": -0.815, "PBEsol": -0.871, "RPBE": -0.738}, {"member": "Fe", "note": "Its own record lists a doubt, and the adatom is only metastable on the surface.", "r²SCAN+rVV10": -0.929, "PBEsol": -0.951, "RPBE": -0.816}, {"member": "Co", "note": "Its own record lists a doubt, and the adatom is only metastable on the surface.", "r²SCAN+rVV10": -0.846, "PBEsol": -1.007, "RPBE": -0.773}, {"member": "Ni", "note": "Its own record lists a doubt, and the adatom is only metastable on the surface.", "r²SCAN+rVV10": -0.966, "PBEsol": -0.958, "RPBE": -0.797}, {"member": "Cu", "note": "Its own record lists a doubt, and the adatom is only metastable on the surface.", "r²SCAN+rVV10": -0.802, "PBEsol": -0.793, "RPBE": -0.627}, {"member": "Zn", "note": "Its own record lists a doubt, and the adatom is only metastable on the surface.", "r²SCAN+rVV10": -0.783, "PBEsol": -0.729, "RPBE": -0.533}, {"member": "Zr", "note": "Its own record lists a doubt, and the adatom is only metastable on the surface.", "r²SCAN+rVV10": -0.992}, {"member": "Nb", "note": "Its own record lists a doubt, and the adatom is only metastable on the surface.", "PBEsol": -1.068, "RPBE": -0.88}, {"member": "Mo", "note": "Its own record lists a doubt, and the adatom is only metastable on the surface.", "r²SCAN+rVV10": -0.871, "PBEsol": -1.072, "RPBE": -0.824}, {"member": "Ru", "note": "Its own record lists a doubt, and the adatom is only metastable on the surface.", "r²SCAN+rVV10": -1.235, "PBEsol": -1.502, "RPBE": -1.216}, {"member": "Rh", "note": "Its own record lists a doubt, and the adatom is only metastable on the surface.", "r²SCAN+rVV10": -1.248, "PBEsol": -1.247, "RPBE": -1.021}, {"member": "Pd", "note": "Its own record lists a doubt, and the adatom is only metastable on the surface.", "r²SCAN+rVV10": -0.926, "PBEsol": -0.917, "RPBE": -0.746}, {"member": "Ag", "note": "Its own record lists a doubt, and the adatom is only metastable on the surface.", "r²SCAN+rVV10": -0.71, "PBEsol": -0.721, "RPBE": -0.531}, {"member": "Sn", "r²SCAN+rVV10": -0.994, "PBEsol": -0.926, "RPBE": -0.801}, {"member": "Sb", "r²SCAN+rVV10": -0.836, "PBEsol": -0.77, "RPBE": -0.659}, {"member": "Hf", "note": "Its own record lists a doubt, and the adatom is only metastable on the surface.", "r²SCAN+rVV10": -1.137}, {"member": "W", "note": "Its own record lists a doubt, and the adatom is only metastable on the surface.", "r²SCAN+rVV10": -1.115, "PBEsol": -1.278, "RPBE": -1.014}, {"member": "Ir", "note": "Its own record lists a doubt, and the adatom is only metastable on the surface.", "r²SCAN+rVV10": -1.523, "PBEsol": -1.499, "RPBE": -1.251}, {"member": "Pt", "note": "Its own record lists a doubt, and the adatom is only metastable on the surface.", "r²SCAN+rVV10": -1.135, "PBEsol": -1.133, "RPBE": -0.899}, {"member": "Au", "note": "Its own record lists a doubt, and the adatom is only metastable on the surface.", "r²SCAN+rVV10": -0.835, "PBEsol": -0.85, "RPBE": -0.61}, {"member": "Bi", "r²SCAN+rVV10": -0.784, "PBEsol": -0.73, "RPBE": -0.624}], "agreement": {"margin": 0.02, "all methods": {"on_each_member's_sign": {"agree": 22, "disagree": 0}, "on_each_pair's_order": {"agree": 181, "disagree": 22, "too_close_to_tell": 28}}, "PBEsol against r²SCAN+rVV10": {"on_each_member's_sign": {"agree": 21, "disagree": 0}, "on_each_pair's_order": {"agree": 171, "disagree": 17, "too_close_to_tell": 22}, "mean_difference": -0.0258, "mean_absolute_difference_as_percent_of_the_mean_size": 6.7, "mean_absolute_difference_in_changes_between_members_as_percent_of_their_mean_size": 43.8}, "RPBE against r²SCAN+rVV10": {"on_each_member's_sign": {"agree": 21, "disagree": 0}, "on_each_pair's_order": {"agree": 174, "disagree": 10, "too_close_to_tell": 26}, "mean_difference": 0.152, "mean_absolute_difference_as_percent_of_the_mean_size": 16.1, "mean_absolute_difference_in_changes_between_members_as_percent_of_their_mean_size": 36.5}}}, {"quantity": "adsorption energy at the step's foot, in eV", "methods_and_checks": ["Plane-wave PAW in the DFT code. Sites and paths were searched on a learned potential that was corrected to each member's first method, and were converged in every semilocal one, while any hybrid's values are single points. The steps lie only four to six rows apart, and wider terraces weren't tried. That, the slab's thinness and its k-mesh can each move a small value by a large part of itself. An adsorption energy is from the clean slab and the free atom, and is negative where the atom binds. Against 26 measured adsorption energies of metal atoms, nearly all on metals, r²SCAN+rVV10's median error is 26% (0.53 eV; always guessing the measured median gives 15%), and it binds too strongly in 21. That misses our mark of 10%."], "members": [{"member": "Mg", "r²SCAN+rVV10": -1.531, "PBEsol": -1.467, "RPBE": -1.1}, {"member": "Al", "note": "Its own record lists a doubt, and the adatom is only metastable on the surface.", "r²SCAN+rVV10": -3.168, "PBEsol": -3.253, "RPBE": -2.715}, {"member": "Ti", "note": "Its own record lists a doubt, and the adatom is only metastable on the surface.", "r²SCAN+rVV10": -2.866, "PBEsol": -3.38, "RPBE": -2.758}, {"member": "Cr", "note": "Its own record lists a doubt, and the adatom is only metastable on the surface.", "r²SCAN+rVV10": -2.27, "PBEsol": -2.427, "RPBE": -1.965}, {"member": "Mn", "note": "Its own record lists a doubt.", "r²SCAN+rVV10": -2.258, "PBEsol": -2.542, "RPBE": -1.911}, {"member": "Fe", "note": "Its own record lists a doubt, and the adatom is only metastable on the surface.", "r²SCAN+rVV10": -3.034, "PBEsol": -3.376, "RPBE": -2.603}, {"member": "Co", "note": "Its own record lists a doubt, and the adatom is only metastable on the surface.", "r²SCAN+rVV10": -3.291, "PBEsol": -3.87, "RPBE": -2.831}, {"member": "Ni", "note": "Its own record lists a doubt, and the adatom is only metastable on the surface.", "r²SCAN+rVV10": -3.744, "PBEsol": -4.571, "RPBE": -3.529}, {"member": "Cu", "note": "Its own record lists a doubt, and the adatom is only metastable on the surface.", "r²SCAN+rVV10": -3.47, "PBEsol": -3.508, "RPBE": -2.765}, {"member": "Zn", "note": "Its own record lists a doubt, and the adatom is only metastable on the surface.", "r²SCAN+rVV10": -1.374, "PBEsol": -1.336, "RPBE": -0.727}, {"member": "Zr", "note": "Its own record lists a doubt, and the adatom is only metastable on the surface.", "r²SCAN+rVV10": -3.558, "PBEsol": -4.185, "RPBE": -3.364}, {"member": "Nb", "note": "Its own record lists a doubt, and the adatom is only metastable on the surface.", "r²SCAN+rVV10": -3.511, "PBEsol": -3.983, "RPBE": -3.229}, {"member": "Mo", "note": "Its own record lists a doubt, and the adatom is only metastable on the surface.", "r²SCAN+rVV10": -2.572, "PBEsol": -3.059, "RPBE": -2.286}, {"member": "Ru", "note": "Its own record lists a doubt, and the adatom is only metastable on the surface.", "r²SCAN+rVV10": -4.417, "PBEsol": -5.557, "RPBE": -4.21}, {"member": "Rh", "note": "Its own record lists a doubt, and the adatom is only metastable on the surface.", "r²SCAN+rVV10": -5.315, "PBEsol": -6.246, "RPBE": -4.929}, {"member": "Pd", "note": "Its own record lists a doubt, and the adatom is only metastable on the surface.", "r²SCAN+rVV10": -4.89, "PBEsol": -4.974, "RPBE": -3.937}, {"member": "Ag", "note": "Its own record lists a doubt, and the adatom is only metastable on the surface.", "r²SCAN+rVV10": -3.029, "PBEsol": -3.097, "RPBE": -2.279}, {"member": "In", "r²SCAN+rVV10": -2.816, "PBEsol": -2.882, "RPBE": -2.202}, {"member": "Sn", "r²SCAN+rVV10": -3.921, "PBEsol": -4.038, "RPBE": -3.278}, {"member": "Sb", "r²SCAN+rVV10": -3.93, "PBEsol": -4.117, "RPBE": -3.328}, {"member": "Hf", "note": "Its own record lists a doubt, and the adatom is only metastable on the surface.", "r²SCAN+rVV10": -3.572, "PBEsol": -3.987, "RPBE": -3.096}, {"member": "W", "note": "Its own record lists a doubt, and the adatom is only metastable on the surface.", "r²SCAN+rVV10": -3.44, "PBEsol": -3.97, "RPBE": -3.101}, {"member": "Ir", "note": "Its own record lists a doubt, and the adatom is only metastable on the surface.", "r²SCAN+rVV10": -6.63, "PBEsol": -7.468, "RPBE": -6.031}, {"member": "Pt", "note": "Its own record lists a doubt, and the adatom is only metastable on the surface.", "r²SCAN+rVV10": -6.856, "PBEsol": -7.17, "RPBE": -5.926}, {"member": "Au", "note": "Its own record lists a doubt, and the adatom is only metastable on the surface.", "r²SCAN+rVV10": -4.477, "PBEsol": -4.491, "RPBE": -3.51}, {"member": "Bi", "r²SCAN+rVV10": -3.52, "PBEsol": -3.811, "RPBE": -3.028}], "agreement": {"margin": 0.02, "all methods": {"on_each_member's_sign": {"agree": 26, "disagree": 0}, "on_each_pair's_order": {"agree": 298, "disagree": 19, "too_close_to_tell": 8}}, "PBEsol against r²SCAN+rVV10": {"on_each_member's_sign": {"agree": 26, "disagree": 0}, "on_each_pair's_order": {"agree": 300, "disagree": 16, "too_close_to_tell": 9}, "mean_difference": -0.358, "mean_absolute_difference_as_percent_of_the_mean_size": 10.2, "mean_absolute_difference_in_changes_between_members_as_percent_of_their_mean_size": 26.0}, "RPBE against r²SCAN+rVV10": {"on_each_member's_sign": {"agree": 26, "disagree": 0}, "on_each_pair's_order": {"agree": 301, "disagree": 15, "too_close_to_tell": 9}, "mean_difference": 0.493, "mean_absolute_difference_as_percent_of_the_mean_size": 13.7, "mean_absolute_difference_in_changes_between_members_as_percent_of_their_mean_size": 19.3}}}]}